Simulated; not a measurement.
{"subject": "A step of wet etching: the Ge–O bond of Ge(OH)₃–OGeH₃, attacked in water by HCl, with 3 further water molecules", "context": "The cluster is a free molecule that stands for one site of GeO₂, with no lattice to hold it. The etchant is met in hydrochloric acid and the SC-2 clean. Clusters and etchants are crossed systematically, so this needn't be a workable etch, and one step's rate isn't a film's etch rate.", "cluster_smiles": "[OH][Ge:1]([OH])([OH])[O:2][GeH3]", "etchant_smiles": "[ClH:3]", "numbered_atoms": "1 is the centre, 2 leaves it, and 3 or an atom like it attacks. Protons on N, O, S and halogens are free to move, so the names are of the starting forms.", "total_charge": 0, "method": {"search": "A learned potential (OrbMol-v2), with a correction for the solvent that we fitted to DFT, searched at random for the complexes, intermediates and saddles, with protons passing directly or by way of the other molecules. It kept only paths on which the named etchant breaks the named bond, though a water may bind the centre too, and which leave the cluster's other bonds whole. So an attack by another of the molecules, on another bond or on a capping group may be faster. Most of that search ran on a quicker network that we taught to copy the potential, which then refined the lowest. All structures are closed shells, so no path by way of radicals, or of the solid's own electrons and holes, was searched.", "structures_and_vibrations": "B3LYP-D4 in PySCF, in a C-PCM continuum of water with SMD's radii (but at least 2 Å for metals), then converged the lowest candidates, followed each saddle downhill to both its ends by relaxations in short steps, and gave the vibrations, by differences of its forces. Its basis is def2-SVP on H to F, and def2-TZVP on heavier atoms without the main groups' f functions, with diffuse functions on N, chalcogens and halogens. Every structure, vibration and energy here is from DFT or beyond. ", "energies": "Final energies are single points by PySCF, in the def2-TZVPD basis with density fitting, in SMD's continuum of water at 25 °C, with SMD18's radii for Br and I and at least 2 Å for each metal. Elements past Kr have def2's scalar-relativistic core potentials, and there is no other relativity, no spin–orbit coupling and no counterpoise correction. The second continuum is C-PCM, with 1.2 times the van der Waals radii (1.32 Å for H, and at least 2.4 Å for metals) and no surface tensions. The values in a vacuum are on the same structures. There most ions with two or more negative charges don't bind their last electrons, which only the basis holds in. CCSD(T) is a composite estimate of its basis limit in a vacuum, with ωB97M-V's solvation energy added: Hartree–Fock in quadruple zeta, MP2's correlation extrapolated from triple and quadruple zeta (both by PySCF), and Psi4's DLPNO-CCSD(T) less its local MP2 in triple zeta, with its normal cut-offs, but for a tight one on pairs and looser ones on triples. The bases are jun-cc-pV(n+d)Z for H, B to F and Al to Cl, cc-pwCVnZ for the d block, and aug-cc-pwCVnZ less its highest diffuse shell for the heavier p block, with core potentials from Cu on. The d block's outer cores and the heavier p block's d shells are correlated, and other cores are frozen. On 14 small reactions of ours, the local approximation was 0.014 eV (0.6% of their mean size) from canonical CCSD(T) on average, and at most 0.04 eV (3%), and bound every complex a little too weakly.", "charges_and_bond_orders": "Charges, Wiberg's bond orders (both in intrinsic atomic orbitals) and frontier levels are ωB97M-V's in SMD. Atoms are numbered by their lines in that point's own structure, and angles are in degrees.", "free_energies": "A free energy adds to each method's energy the zero-point and thermal terms of a rigid rotor and harmonic oscillator, with Grimme's free-rotor entropy for soft modes, at 1 mol/L. Each state is the lowest arrangement that was found for it, with no symmetry number or entropy of conformers, so values are for one bond. Changes of conformer and of hydrogen bonds, the moves of protons away from an intermediate's centre or within the reactants' and products' complexes, and a metal's uptake of water are all taken to be fast.", "barriers_and_rates": "The barrier is the largest rise in free energy along the path, from the separate reactants, their complex, or any intermediate that is reached before that rise's top. B3LYP-D4, with estimated thermal terms, judges which minima off the path are so reached. But where such a minimum seemed deep enough to raise the barrier, and its way in lay within about 30 kJ/mol of that top, ωB97M-V at 25 °C settles it for all methods. Every method's barrier is along the path that is lowest by ωB97M-V, which needn't be its own lowest. Rates are Eyring's, with no tunnelling or recrossing. The continuum is that of pure water at 25 °C at every temperature, which is a rough stand-in for a hot or concentrated bath, and its own entropy is counted in the energy. Bringing molecules together costs a gas's entropy here, so a barrier from the separate reactants probably grows too fast with temperature, by roughly 15 kJ/mol in 100 K, and these rates give no reliable activation energy."}, "known_errors": "These calculations missed their check against measurements, in every method. On 31 measured rates of molecules in water, ωB97M-V's barriers are 13 kJ/mol (17%) off on average, which is over a hundredfold in rate. It orders 49 of 53 clearly different pairs of molecules' rates rightly, but its differences are about as far off as the measured ones are large. Against 19 etch rates of Si, Ge and their compounds, each taken as one site's barrier, it's 27 kJ/mol (30%) off, and orders only 16 of 21 clear pairs rightly, so it doesn't predict selectivities. Its 22 activation energies are 30 kJ/mol (51%) too low on average. No molecule tested an oxidation, fluoride's attack on Si, or any bond of Si or Ge but Si–O, and nothing tested HfO₂, ZrO₂, a low-k film or any III–V compound but AlN. In our own tests, three new searches in place of the one, with an earlier and less thorough way of following them up, moved 102 barriers by 4 kJ/mol (6%) on average, 13 of them by over 10, and by at most 26. Converging and vibrating the structures again in a triple-zeta basis on every atom moved 21 smaller cases' barriers by 1.2 kJ/mol (1.4%) on average, and by at most 4. The forces leave out the grid's response. Adding it, on a finer grid, moved 34 structures' free energies by 0.3 kJ/mol on average (0.4% of a typical barrier), and by at most 3.", "separate_reactants": {"about": "The zero of every level is the cluster alone at 1 mol/L, and the etchant together with its waters at 1 mol/L, each in the continuum. That leaves out the coming together of Cl⁻ and H₃O⁺ from a dilute bath, whose free energy is +22 kJ/mol by ωB97M-V at 1 mol/L, from three waters round each.", "cluster": {"centre": "Ge2", "centre's_charge": 1.78, "centre's_neighbours": [{"atoms": "Ge2–O5", "group": "O(Ge), which leaves", "length_ang": 1.753, "bond_order": 0.81, "charge": -0.94, "hydrogen_bonds_accepted": 0}, {"atoms": "Ge2–O1", "group": "OH", "length_ang": 1.778, "bond_order": 0.77, "charge": -0.87, "hydrogen_bonds_accepted": 0, "angle_from_the_leaving_atom": 114}, {"atoms": "Ge2–O3", "group": "OH", "length_ang": 1.778, "bond_order": 0.76, "charge": -0.87, "hydrogen_bonds_accepted": 0, "angle_from_the_leaving_atom": 114}, {"atoms": "Ge2–O4", "group": "OH", "length_ang": 1.779, "bond_order": 0.77, "charge": -0.87, "hydrogen_bonds_accepted": 0, "angle_from_the_leaving_atom": 103}], "highest_filled_eV": -10.883, "lowest_empty_eV": 0.507}, "etchant_with_its_waters": {"molecules": "Cl⁻ + H₃O⁺ + 2 H₂O", "highest_filled_eV": -9.665}}, "mechanism": "associative: the centre takes a new group, and the bond breaks afterwards", "lowest_path_found": [{"point": "the reactants' complex", "molecules": "Ge₂H₆O₄ + Cl⁻ + H₃O⁺ + 2 H₂O", "free_energy_at_25_C_kJ_per_mol": {"ωB97M-V": 9.9, "PBE0-D3(BJ)": 5.0, "r²SCAN-D4": 6.8, "LC-ωPBE-D3(BJ)": 11.2, "ωB97M-V in C-PCM": 16.1}, "energy_without_thermal_terms_by_ωB97M-V_kJ_per_mol": -54.8, "centre": "Ge2", "centre's_charge": 1.78, "centre's_neighbours": [{"atoms": "Ge2–O5", "group": "O(Ge), which leaves", "length_ang": 1.786, "bond_order": 0.71, "charge": -0.91, "hydrogen_bonds_accepted": 1}, {"atoms": "Ge2–O1", "group": "OH", "length_ang": 1.767, "bond_order": 0.8, "charge": -0.88, "hydrogen_bonds_accepted": 0, "angle_from_the_leaving_atom": 111}, {"atoms": "Ge2–O3", "group": "OH", "length_ang": 1.769, "bond_order": 0.79, "charge": -0.88, "hydrogen_bonds_accepted": 0, "angle_from_the_leaving_atom": 108}, {"atoms": "Ge2–O4", "group": "OH", "length_ang": 1.771, "bond_order": 0.79, "charge": -0.86, "hydrogen_bonds_accepted": 0, "angle_from_the_leaving_atom": 111}]}, {"point": "saddle 1", "what": "Between the two ends of its descents, Ge2–Cl7 forms and H19 moves from O8 to O5.", "unstable_mode_per_cm": "540i", "that_mode_mostly_changes": ["O5–H19", "O8–H19"], "free_energy_at_25_C_kJ_per_mol": {"ωB97M-V": 12.6, "PBE0-D3(BJ)": 12.1, "r²SCAN-D4": 7.6, "LC-ωPBE-D3(BJ)": 16.5, "ωB97M-V in C-PCM": 2.0}, "energy_without_thermal_terms_by_ωB97M-V_kJ_per_mol": -45.9, "centre": "Ge2", "centre's_charge": 1.63, "centre's_neighbours": [{"atoms": "Ge2–O5", "group": "O(Ge), which leaves", "length_ang": 1.869, "bond_order": 0.56, "charge": -0.84, "hydrogen_bonds_accepted": 1}, {"atoms": "Ge2–O1", "group": "OH", "length_ang": 1.806, "bond_order": 0.71, "charge": -0.83, "hydrogen_bonds_accepted": 1, "angle_from_the_leaving_atom": 92}, {"atoms": "Ge2–O3", "group": "OH", "length_ang": 1.805, "bond_order": 0.71, "charge": -0.83, "hydrogen_bonds_accepted": 1, "angle_from_the_leaving_atom": 92}, {"atoms": "Ge2–O4", "group": "OH", "length_ang": 1.793, "bond_order": 0.74, "charge": -0.86, "hydrogen_bonds_accepted": 0, "angle_from_the_leaving_atom": 91}, {"atoms": "Ge2–Cl7", "group": "Cl", "length_ang": 2.459, "bond_order": 0.5, "charge": -0.58, "hydrogen_bonds_accepted": 0, "angle_from_the_leaving_atom": 180}], "other_changing_bonds": [{"atoms": "O5–H19", "length_ang": 1.219, "bond_order": 0.41}, {"atoms": "O8–H19", "length_ang": 1.195, "bond_order": 0.43}], "other_imaginary_modes_counted_as_real_per_cm": ["14i"]}, {"point": "intermediate 1", "what": "an adduct", "molecules": "Ge₂H₇O₄Cl + 3 H₂O", "free_energy_at_25_C_kJ_per_mol": {"ωB97M-V": 10.1, "PBE0-D3(BJ)": 14.2, "r²SCAN-D4": 12.2, "LC-ωPBE-D3(BJ)": 16.2, "ωB97M-V in C-PCM": -0.5}, "energy_without_thermal_terms_by_ωB97M-V_kJ_per_mol": -53.7, "centre": "Ge2", "centre's_charge": 1.62, "centre's_neighbours": [{"atoms": "Ge2–O5", "group": "OH(Ge), which leaves", "length_ang": 1.924, "bond_order": 0.48, "charge": -0.79, "hydrogen_bonds_accepted": 0}, {"atoms": "Ge2–O1", "group": "OH", "length_ang": 1.801, "bond_order": 0.72, "charge": -0.83, "hydrogen_bonds_accepted": 1, "angle_from_the_leaving_atom": 89}, {"atoms": "Ge2–O3", "group": "OH", "length_ang": 1.802, "bond_order": 0.71, "charge": -0.83, "hydrogen_bonds_accepted": 1, "angle_from_the_leaving_atom": 90}, {"atoms": "Ge2–O4", "group": "OH", "length_ang": 1.79, "bond_order": 0.74, "charge": -0.86, "hydrogen_bonds_accepted": 0, "angle_from_the_leaving_atom": 87}, {"atoms": "Ge2–Cl7", "group": "Cl", "length_ang": 2.38, "bond_order": 0.58, "charge": -0.53, "hydrogen_bonds_accepted": 0, "angle_from_the_leaving_atom": 179}], "imaginary_modes_counted_as_real_per_cm": ["19i"]}, {"point": "saddle 2", "what": "Between the two ends of its descents, Ge2–O5 breaks.", "unstable_mode_per_cm": "58i", "that_mode_mostly_changes": ["Ge2–O5"], "free_energy_at_25_C_kJ_per_mol": {"ωB97M-V": 25.6, "PBE0-D3(BJ)": 31.2, "r²SCAN-D4": 31.5, "LC-ωPBE-D3(BJ)": 32.4, "ωB97M-V in C-PCM": 24.1}, "energy_without_thermal_terms_by_ωB97M-V_kJ_per_mol": -37.5, "centre": "Ge2", "centre's_charge": 1.6, "centre's_neighbours": [{"atoms": "Ge2–O5", "group": "OH(Ge), which leaves", "length_ang": 2.466, "bond_order": 0.17, "charge": -0.84, "hydrogen_bonds_accepted": 0}, {"atoms": "Ge2–O1", "group": "OH", "length_ang": 1.792, "bond_order": 0.74, "charge": -0.82, "hydrogen_bonds_accepted": 1, "angle_from_the_leaving_atom": 79}, {"atoms": "Ge2–O3", "group": "OH", "length_ang": 1.766, "bond_order": 0.79, "charge": -0.88, "hydrogen_bonds_accepted": 0, "angle_from_the_leaving_atom": 83}, {"atoms": "Ge2–O4", "group": "OH", "length_ang": 1.776, "bond_order": 0.79, "charge": -0.85, "hydrogen_bonds_accepted": 0, "angle_from_the_leaving_atom": 81}, {"atoms": "Ge2–Cl7", "group": "Cl", "length_ang": 2.214, "bond_order": 0.77, "charge": -0.41, "hydrogen_bonds_accepted": 0, "angle_from_the_leaving_atom": 173}]}, {"point": "the products' complex", "molecules": "GeH₃O₃Cl + GeH₄O + 3 H₂O", "free_energy_at_25_C_kJ_per_mol": {"ωB97M-V": 16.6, "PBE0-D3(BJ)": 14.8, "r²SCAN-D4": 19.8, "LC-ωPBE-D3(BJ)": 17.8, "ωB97M-V in C-PCM": 20.0}, "energy_without_thermal_terms_by_ωB97M-V_kJ_per_mol": -43.9, "centre": "Ge2", "centre's_charge": 1.61, "centre's_neighbours": [{"atoms": "Ge2–O5", "group": "OH(Ge), which leaves", "length_ang": 3.627, "bond_order": 0, "charge": -0.8, "hydrogen_bonds_accepted": 2}, {"atoms": "Ge2–O1", "group": "OH", "length_ang": 1.763, "bond_order": 0.81, "charge": -0.89, "hydrogen_bonds_accepted": 0}, {"atoms": "Ge2–O3", "group": "OH", "length_ang": 1.762, "bond_order": 0.82, "charge": -0.89, "hydrogen_bonds_accepted": 0}, {"atoms": "Ge2–O4", "group": "OH", "length_ang": 1.778, "bond_order": 0.76, "charge": -0.85, "hydrogen_bonds_accepted": 1}, {"atoms": "Ge2–Cl7", "group": "Cl", "length_ang": 2.167, "bond_order": 0.85, "charge": -0.35, "hydrogen_bonds_accepted": 0}]}], "barrier": {"at_25_C_kJ_per_mol": {"ωB97M-V": 25.6, "PBE0-D3(BJ)": 31.2, "r²SCAN-D4": 31.5, "LC-ωPBE-D3(BJ)": 32.4}, "range_over_the_methods_kJ_per_mol": 7.8, "that_range_as_percent_of_ωB97M-V's_barrier": 30, "by_ωB97M-V_it_runs": "from the separate reactants to saddle 2", "its_parts_by_ωB97M-V_kJ_per_mol": {"energy_in_a_vacuum": -110.3, "the_continuum": 72.7, "zero_point_energy": 9.5, "thermal_enthalpy": 1.8, "minus_T_times_entropy": 51.8}, "the_same_rise_by_the_structures'_B3LYP-D4_kJ_per_mol": 25.9}, "rates": [{"celsius": 25, "barrier_by_ωB97M-V_kJ_per_mol": 25.6, "log10_of_the_rate_per_second_with_1_mol_per_L_of_etchant_with_its_parts_together": {"ωB97M-V": 8.3, "PBE0-D3(BJ)": 7.3, "r²SCAN-D4": 7.3, "LC-ωPBE-D3(BJ)": 7.1, "ωB97M-V in C-PCM": 8.5}}, {"celsius": 80, "barrier_by_ωB97M-V_kJ_per_mol": 35.7, "log10_of_the_rate_per_second_with_1_mol_per_L_of_etchant_with_its_parts_together": {"ωB97M-V": 7.6, "PBE0-D3(BJ)": 6.8, "r²SCAN-D4": 6.7, "LC-ωPBE-D3(BJ)": 6.6, "ωB97M-V in C-PCM": 7.8}}], "other_minima": [{"point": "intermediate 2", "what": "an adduct", "molecules": "Ge₂H₆O₄Cl⁻ + H₃O⁺ + 2 H₂O", "free_energy_at_25_C_kJ_per_mol": {"ωB97M-V": 20.3, "PBE0-D3(BJ)": 19.6, "r²SCAN-D4": 16.1, "LC-ωPBE-D3(BJ)": 25.1, "ωB97M-V in C-PCM": 11.5}, "energy_without_thermal_terms_by_ωB97M-V_kJ_per_mol": -46.6, "centre": "Ge2", "centre's_charge": 1.65, "centre's_neighbours": [{"atoms": "Ge2–O5", "group": "O(Ge), which leaves", "length_ang": 1.822, "bond_order": 0.64, "charge": -0.9, "hydrogen_bonds_accepted": 1}, {"atoms": "Ge2–O1", "group": "OH", "length_ang": 1.79, "bond_order": 0.75, "charge": -0.86, "hydrogen_bonds_accepted": 0, "angle_from_the_leaving_atom": 95}, {"atoms": "Ge2–O3", "group": "OH", "length_ang": 1.803, "bond_order": 0.71, "charge": -0.83, "hydrogen_bonds_accepted": 1, "angle_from_the_leaving_atom": 95}, {"atoms": "Ge2–O4", "group": "OH", "length_ang": 1.804, "bond_order": 0.71, "charge": -0.83, "hydrogen_bonds_accepted": 1, "angle_from_the_leaving_atom": 95}, {"atoms": "Ge2–Cl7", "group": "Cl", "length_ang": 2.599, "bond_order": 0.39, "charge": -0.65, "hydrogen_bonds_accepted": 0, "angle_from_the_leaving_atom": 179}]}], "net_reaction": {"about": "That bond's reaction with the neutral reagent, between separate molecules in the continuum with no explicit water, each at 1 mol/L but for water, which is pure. Against eight measured equilibria, ωB97M-V's net reactions are 28 kJ/mol (109%) too favourable for the four in which HF replaces a borate's OH, and 6 (47%) off on average for the rest.", "smiles": "Cl + [OH][Ge]([OH])([OH])[O][GeH3] >> [OH][GeH3] + [OH][Ge]([OH])([OH])[Cl]", "free_energy_at_25_C_kJ_per_mol": {"ωB97M-V": -27.7, "PBE0-D3(BJ)": -33.3, "r²SCAN-D4": -29.8, "LC-ωPBE-D3(BJ)": -25.3, "CCSD(T)": -24.7, "ωB97M-V in C-PCM": -21.4}, "energy_without_thermal_terms_by_ωB97M-V_kJ_per_mol": -28.1}, "other_saddles_or_held_points": {"about": "These are the structures' own B3LYP-D4 energies, with no thermal terms, above the reactants' complex. None is on the paths above.", "list": [{"between": ["the reactants' complex", "intermediate 2"], "is_a_saddle": true, "energy_kJ_per_mol": 15.4, "changing_bonds_ang": ["Ge–Cl 2.72"]}, {"between": ["intermediate 2", "intermediate 1"], "is_a_saddle": true, "energy_kJ_per_mol": 18.2, "changing_bonds_ang": ["O–H 1.22", "O–H 1.20"]}]}, "starts_in_the_search": 9890, "series": ["Ge–OGeH₃, with OH or Cl on the centre, in which what changes is the number of Cl groups on the centre", "Ge(OH)–OGeH₃, with OH or OGeH₃ on the centre, in which what changes is the number of OGeH₃ groups on the centre", "Ge–OGeH₃, with GeH₃ or OH on the centre, in which what changes is the number of OH groups on the centre", "Ge(OH)₃ bound to a bridge or a halogen, in which what changes is the group that leaves", "Ge(OH)₃–OGeH₃ with each etchant"], "structures_ang": {"the separate cluster": ["O 0.751 0.957 1.778", "Ge 0.518 -0.441 0.703", "O 2.046 -0.387 -0.206", "O 0.277 -1.965 1.586", "O -0.917 -0.340 -0.299", "Ge -1.359 0.875 -1.596", "H -0.001 1.093 2.377", "H 2.109 -1.090 -0.872", "H 0.998 -2.139 2.215", "H -2.833 0.562 -1.876", "H -1.140 2.277 -1.008", "H -0.447 0.598 -2.801"], "the reactants' complex": ["O -0.131 1.150 2.008", "Ge 0.671 1.601 0.500", "O -0.385 2.423 -0.658", "O 1.952 2.699 1.037", "O 1.366 0.172 -0.314", "Ge 3.029 -0.593 -0.076", "Cl -2.923 -0.232 1.689", "O -1.341 -2.654 0.533", "O -2.338 0.550 -1.251", "O -0.475 -1.245 -1.408", "H -1.009 0.711 1.874", "H -1.128 1.842 -0.949", "H 2.540 2.970 0.313", "H 4.041 0.377 -0.696", "H 2.900 -1.914 -0.839", "H 3.222 -0.772 1.436", "H -0.774 -1.882 -0.649", "H -1.855 -1.955 1.010", "H -0.640 -2.923 1.149", "H -2.698 0.337 -0.352", "H -3.099 0.620 -1.850", "H -1.233 -0.571 -1.484", "H 0.309 -0.711 -1.023"], "saddle 1": ["O 0.625 0.200 -1.919", "Ge 0.922 1.096 -0.379", "O 1.778 0.253 0.968", "O 0.495 2.832 -0.243", "O -0.749 0.604 0.300", "Ge -2.171 1.706 0.703", "Cl 3.120 1.750 -1.268", "O -1.152 -1.764 0.535", "O -0.461 -2.315 -1.956", "O 1.038 -2.193 1.952", "H 1.398 0.275 -2.502", "H 2.739 0.335 0.853", "H 1.371 -1.304 1.678", "H -3.250 0.701 1.128", "H -1.725 2.620 1.848", "H -2.534 2.465 -0.578", "H 1.224 3.391 -0.555", "H -0.963 -2.111 -0.387", "H -0.973 -0.587 0.428", "H -0.072 -1.410 -2.039", "H -1.194 -2.341 -2.590", "H 0.922 -2.139 2.913", "H -0.388 -2.064 1.112"], "intermediate 1": ["O 0.643 -1.323 -1.403", "Ge -0.334 0.188 -1.483", "O -1.839 0.311 -0.499", "O 0.251 1.596 -2.420", "O 0.674 0.888 0.000", "Ge 1.486 2.560 0.171", "Cl -1.565 -0.640 -3.344", "O -2.125 -0.302 2.174", "O 0.602 -0.432 2.167", "O 1.339 -2.720 0.874", "H 0.360 -1.944 -2.094", "H -2.604 0.000 -1.010", "H -2.589 -1.151 2.240", "H 0.394 3.589 -0.119", "H 2.640 2.562 -0.832", "H 1.939 2.535 1.634", "H -0.123 1.602 -3.316", "H 0.732 -3.469 0.970", "H -2.086 -0.105 1.208", "H 0.856 -1.334 1.851", "H -0.375 -0.474 2.317", "H 0.649 0.347 0.886", "H 1.077 -2.283 0.029"], "saddle 2": ["O 1.682 -0.293 -0.076", "Ge 1.085 1.329 -0.549", "O -0.438 1.442 -1.437", "O 1.422 2.752 0.460", "O -0.402 0.833 1.355", "Ge -0.114 0.653 3.158", "Cl 2.620 1.709 -2.098", "O -2.316 -0.841 0.408", "O -1.280 -1.049 -2.130", "O 1.158 -2.230 -2.015", "H 1.151 -0.615 0.673", "H -1.122 0.227 1.033", "H 0.775 2.816 1.181", "H 0.719 1.889 3.514", "H -1.495 0.641 3.830", "H 0.654 -0.660 3.382", "H -0.762 0.556 -1.748", "H -2.300 -1.698 0.859", "H -2.010 -1.026 -0.511", "H -0.432 -1.561 -2.203", "H -1.780 -1.217 -2.943", "H 1.467 -1.572 -1.351", "H 1.719 -2.086 -2.793"], "the products' complex": ["O 1.403 -1.448 -0.622", "Ge 0.660 -0.351 -1.784", "O -0.494 -1.256 -2.761", "O -0.032 1.103 -1.029", "O -1.947 0.283 0.657", "Ge -1.217 -0.509 2.160", "Cl 2.154 0.416 -3.155", "O 2.822 -0.146 1.251", "O -2.751 -1.461 -1.311", "O 1.723 2.306 0.743", "H 1.953 -0.974 0.067", "H -2.575 0.989 0.880", "H -0.776 0.855 -0.408", "H -0.753 -1.868 1.637", "H -0.062 0.392 2.614", "H -2.346 -0.598 3.194", "H -1.361 -1.361 -2.272", "H 2.519 0.787 1.111", "H 3.769 -0.140 1.046", "H -3.525 -1.095 -1.765", "H -2.551 -0.821 -0.585", "H 2.296 2.927 0.270", "H 1.093 1.969 0.063"], "intermediate 2": ["O -0.618 2.704 -0.997", "Ge 0.338 1.300 -0.433", "O 0.987 1.269 1.249", "O 1.056 0.167 -1.639", "O -1.104 0.249 -0.061", "Ge -2.866 0.606 -0.391", "Cl 2.417 2.774 -0.946", "O -0.479 -2.007 0.838", "O 1.157 -2.500 -1.083", "O 0.959 -1.022 2.731", "H -0.022 3.422 -1.265", "H 1.817 1.774 1.281", "H 1.892 0.536 -1.970", "H -3.567 -0.680 0.067", "H -3.265 1.825 0.453", "H -3.022 0.856 -1.897", "H 1.059 -0.158 2.257", "H 0.158 -2.335 0.106", "H -0.809 -1.081 0.470", "H 1.163 -1.556 -1.384", "H 0.786 -3.009 -1.821", "H 1.855 -1.387 2.797", "H 0.107 -1.747 1.635"]}, "run_times": ["search by a learned potential (OrbMol-v2) plus a model of solvation, 3 runs (11 to 23 atoms): 112 to 1,364 s each on 16 vCPUs (AMD EPYC).", "convergence of saddles, with the descents to their ends, by B3LYP-D4 in C-PCM water, in PySCF, 4 runs (23 atoms): 528 to 983 s each on 8 vCPUs (AMD EPYC).", "relaxation of the lowest candidates by B3LYP-D4 in C-PCM water, in PySCF, 4 runs (23 atoms): 350 to 462 s each on 8 vCPUs (AMD EPYC, Intel Xeon).", "vibrations by B3LYP-D4 in C-PCM water, in PySCF, 7 runs (12 to 23 atoms): 163 to 971 s each on 16 vCPUs (AMD EPYC, Intel Xeon).", "def2-TZVPD single points in PySCF, in four functionals in SMD water, and in ωB97M-V also in C-PCM and a vacuum, 12 runs (2 to 23 atoms): 9 to 1,331 s each on 4 vCPUs (AMD EPYC, Intel Xeon).", "relaxation of the lowest candidates by B3LYP-D4 in C-PCM water, in PySCF, 5 runs (2 to 12 atoms): 16 to 324 s each on 4 vCPUs (AMD EPYC).", "vibrations by B3LYP-D4 in C-PCM water, in PySCF, 4 runs (2 to 11 atoms): 7 to 170 s each on 4 vCPUs (AMD EPYC).", "search by a learned potential (OrbMol-v2) plus a model of solvation, 3 runs (2 to 8 atoms): 9 to 186 s each on 4 vCPUs (AMD EPYC)."]}